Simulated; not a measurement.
{"subject": "A step of wet etching: the Si–Si bond of Si(GeH₃)₂(OH)–SiH₃, attacked in water by HO₂⁻, as an oxidant, with 3 further water molecules", "context": "The cluster is a free molecule that stands for one site of SiGe, with no lattice to hold it. The etchant is met in the SC-1 clean. Clusters and etchants are crossed systematically, so this needn't be a workable etch, and one step's rate isn't a film's etch rate.", "cluster_smiles": "O[Si:1]([GeH3])([GeH3])[SiH3:2]", "etchant_smiles": "[O-:3][OH:4]", "numbered_atoms": "1 is the centre, 2 leaves it, and 3 or an atom like it attacks, and parts from 4. Protons on N, O, S and halogens are free to move, so the names are of the starting forms.", "total_charge": -1, "method": {"search": "A learned potential (OrbMol-v2), with a correction for the solvent that we fitted to DFT, searched at random for the complexes, intermediates and saddles, with protons passing directly or by way of the other molecules. It kept only paths on which the named etchant breaks the named bond, though a water may bind the centre too, and which leave the cluster's other bonds whole. So an attack by another of the molecules, on another bond or on a capping group may be faster. Most of that search ran on a quicker network that we taught to copy the potential, which then refined the lowest. All structures are closed shells, so no path by way of radicals, or of the solid's own electrons and holes, was searched.", "structures_and_vibrations": "B3LYP-D4 in PySCF, in a C-PCM continuum of water with SMD's radii (but at least 2 Å for metals), then converged the lowest candidates, followed each saddle downhill to both its ends by relaxations in short steps, and gave the vibrations, by differences of its forces. Its basis is def2-SVP on H to F, and def2-TZVP on heavier atoms without the main groups' f functions, with diffuse functions on N, chalcogens and halogens. Every structure, vibration and energy here is from DFT or beyond. ", "energies": "Final energies are single points by PySCF, in the def2-TZVPD basis with density fitting, in SMD's continuum of water at 25 °C, with SMD18's radii for Br and I and at least 2 Å for each metal. Elements past Kr have def2's scalar-relativistic core potentials, and there is no other relativity, no spin–orbit coupling and no counterpoise correction. The second continuum is C-PCM, with 1.2 times the van der Waals radii (1.32 Å for H, and at least 2.4 Å for metals) and no surface tensions. The values in a vacuum are on the same structures. There most ions with two or more negative charges don't bind their last electrons, which only the basis holds in. CCSD(T) is a composite estimate of its basis limit in a vacuum, with ωB97M-V's solvation energy added: Hartree–Fock in quadruple zeta, MP2's correlation extrapolated from triple and quadruple zeta (both by PySCF), and Psi4's DLPNO-CCSD(T) less its local MP2 in triple zeta, with its normal cut-offs, but for a tight one on pairs and looser ones on triples. The bases are jun-cc-pV(n+d)Z for H, B to F and Al to Cl, cc-pwCVnZ for the d block, and aug-cc-pwCVnZ less its highest diffuse shell for the heavier p block, with core potentials from Cu on. The d block's outer cores and the heavier p block's d shells are correlated, and other cores are frozen. On 14 small reactions of ours, the local approximation was 0.014 eV (0.6% of their mean size) from canonical CCSD(T) on average, and at most 0.04 eV (3%), and bound every complex a little too weakly.", "charges_and_bond_orders": "Charges, Wiberg's bond orders (both in intrinsic atomic orbitals) and frontier levels are ωB97M-V's in SMD. Atoms are numbered by their lines in that point's own structure, and angles are in degrees.", "free_energies": "A free energy adds to each method's energy the zero-point and thermal terms of a rigid rotor and harmonic oscillator, with Grimme's free-rotor entropy for soft modes, at 1 mol/L. Each state is the lowest arrangement that was found for it, with no symmetry number or entropy of conformers, so values are for one bond. Changes of conformer and of hydrogen bonds, the moves of protons away from an intermediate's centre or within the reactants' and products' complexes, and a metal's uptake of water are all taken to be fast.", "barriers_and_rates": "The barrier is the largest rise in free energy along the path, from the separate reactants, their complex, or any intermediate that is reached before that rise's top. B3LYP-D4, with estimated thermal terms, judges which minima off the path are so reached. But where such a minimum seemed deep enough to raise the barrier, and its way in lay within about 30 kJ/mol of that top, ωB97M-V at 25 °C settles it for all methods. Every method's barrier is along the path that is lowest by ωB97M-V, which needn't be its own lowest. Rates are Eyring's, with no tunnelling or recrossing. The continuum is that of pure water at 25 °C at every temperature, which is a rough stand-in for a hot or concentrated bath, and its own entropy is counted in the energy. Bringing molecules together costs a gas's entropy here, so a barrier from the separate reactants probably grows too fast with temperature, by roughly 15 kJ/mol in 100 K, and these rates give no reliable activation energy."}, "known_errors": "These calculations missed their check against measurements, in every method. On 31 measured rates of molecules in water, ωB97M-V's barriers are 13 kJ/mol (17%) off on average, which is over a hundredfold in rate. It orders 49 of 53 clearly different pairs of molecules' rates rightly, but its differences are about as far off as the measured ones are large. Against 19 etch rates of Si, Ge and their compounds, each taken as one site's barrier, it's 27 kJ/mol (30%) off, and orders only 16 of 21 clear pairs rightly, so it doesn't predict selectivities. Its 22 activation energies are 30 kJ/mol (51%) too low on average. No molecule tested an oxidation, fluoride's attack on Si, or any bond of Si or Ge but Si–O, and nothing tested HfO₂, ZrO₂, a low-k film or any III–V compound but AlN. For Si–Si and Si–H bonds, ωB97M-V's barriers are 4 kJ/mol (5%) off on average against five etch rates of silicon, in baths with no oxidant. In our oxidations by peroxides, ωB97M-V is on average 14 kJ/mol (about 12% of the barrier) above CCSD(T) at 100 highest saddles whose O–O is over 1.7 Å, by up to 49, but on average level with it at 292 shorter ones. So a barrier with a long O–O is probably too high, and its choice between two mechanisms with unlike O–O lengths is unreliable. The products' complex is the lowest oxidised form that was found, which may lie further steps beyond the last saddle. In our own tests, three new searches in place of the one, with an earlier and less thorough way of following them up, moved 102 barriers by 4 kJ/mol (6%) on average, 13 of them by over 10, and by at most 26. Converging and vibrating the structures again in a triple-zeta basis on every atom moved 21 smaller cases' barriers by 1.2 kJ/mol (1.4%) on average, and by at most 4. The forces leave out the grid's response. Adding it, on a finer grid, moved 34 structures' free energies by 0.3 kJ/mol on average (0.4% of a typical barrier), and by at most 3.", "separate_reactants": {"about": "The zero of every level is the cluster alone at 1 mol/L, and the etchant together with its waters at 1 mol/L, each in the continuum. The etchant's waters are arranged as in a further search, for forms with fewer hydrogen bonds, whose softer vibrations lower the free energy. ", "cluster": {"centre": "Si2", "centre's_charge": 0.59, "centre's_neighbours": [{"atoms": "Si2–Si3", "group": "SiH₃, which leaves", "length_ang": 2.346, "bond_order": 0.97, "charge": 0.39}, {"atoms": "Si2–O1", "group": "OH", "length_ang": 1.681, "bond_order": 0.74, "charge": -0.9, "hydrogen_bonds_accepted": 0, "angle_from_the_leaving_atom": 105}, {"atoms": "Si2–Ge4", "group": "GeH₃", "length_ang": 2.4, "bond_order": 0.94, "charge": 0.19, "angle_from_the_leaving_atom": 110}, {"atoms": "Si2–Ge5", "group": "GeH₃", "length_ang": 2.4, "bond_order": 0.94, "charge": 0.19, "angle_from_the_leaving_atom": 110}], "highest_filled_eV": -9.068, "lowest_empty_eV": 0.81}, "etchant_with_its_waters": {"molecules": "HO₂⁻ + 3 H₂O", "highest_filled_eV": -8.871, "imaginary_modes_counted_as_real_per_cm": ["54i"]}}, "mechanism": "oxidation in several steps", "lowest_path_found": [{"point": "the reactants' complex", "molecules": "Ge₂Si₂H₉O⁻ + H₂O₂ + 3 H₂O", "free_energy_at_25_C_kJ_per_mol": {"ωB97M-V": -2.7, "PBE0-D3(BJ)": -7.6, "r²SCAN-D4": -10.3, "LC-ωPBE-D3(BJ)": -0.8, "ωB97M-V in C-PCM": -8.0}, "energy_without_thermal_terms_by_ωB97M-V_kJ_per_mol": -74.0, "centre": "Si2", "centre's_charge": 0.64, "centre's_neighbours": [{"atoms": "Si2–Si5", "group": "SiH₃, which leaves", "length_ang": 2.359, "bond_order": 0.94, "charge": 0.33}, {"atoms": "Si2–O1", "group": "O", "length_ang": 1.623, "bond_order": 0.89, "charge": -1.0, "hydrogen_bonds_accepted": 3, "angle_from_the_leaving_atom": 112}, {"atoms": "Si2–Ge3", "group": "GeH₃", "length_ang": 2.409, "bond_order": 0.92, "charge": 0.15, "angle_from_the_leaving_atom": 106}, {"atoms": "Si2–Ge4", "group": "GeH₃", "length_ang": 2.406, "bond_order": 0.92, "charge": 0.16, "angle_from_the_leaving_atom": 107}]}, {"point": "saddle 1", "what": "Between the two ends of its descents, Si2–O6 forms.", "unstable_mode_per_cm": "88i", "that_mode_mostly_changes": ["Si2–O6"], "free_energy_at_25_C_kJ_per_mol": {"ωB97M-V": 32.4, "PBE0-D3(BJ)": 38.9, "r²SCAN-D4": 30.9, "LC-ωPBE-D3(BJ)": 42.2, "ωB97M-V in C-PCM": 24.0}, "energy_without_thermal_terms_by_ωB97M-V_kJ_per_mol": -45.9, "centre": "Si2", "centre's_charge": 0.67, "centre's_neighbours": [{"atoms": "Si2–Si5", "group": "SiH₃, which leaves", "length_ang": 2.344, "bond_order": 0.94, "charge": 0.36}, {"atoms": "Si2–O1", "group": "OH", "length_ang": 1.687, "bond_order": 0.72, "charge": -0.88, "hydrogen_bonds_accepted": 1, "angle_from_the_leaving_atom": 117}, {"atoms": "Si2–Ge3", "group": "GeH₃", "length_ang": 2.4, "bond_order": 0.92, "charge": 0.17, "angle_from_the_leaving_atom": 112}, {"atoms": "Si2–Ge4", "group": "GeH₃", "length_ang": 2.433, "bond_order": 0.87, "charge": 0.12, "angle_from_the_leaving_atom": 104}, {"atoms": "Si2–O6", "group": "O(O)", "length_ang": 2.357, "bond_order": 0.17, "charge": -0.54, "hydrogen_bonds_accepted": 2, "angle_from_the_leaving_atom": 78}]}, {"point": "intermediate 1", "what": "an adduct", "molecules": "Ge₂Si₂H₁₁O₃⁻ + 3 H₂O", "free_energy_at_25_C_kJ_per_mol": {"ωB97M-V": 10.6, "PBE0-D3(BJ)": 16.3, "r²SCAN-D4": 6.0, "LC-ωPBE-D3(BJ)": 30.0, "ωB97M-V in C-PCM": -6.2}, "energy_without_thermal_terms_by_ωB97M-V_kJ_per_mol": -68.0, "centre": "Si2", "centre's_charge": 0.87, "centre's_neighbours": [{"atoms": "Si2–Si5", "group": "SiH₃, which leaves", "length_ang": 2.362, "bond_order": 0.89, "charge": 0.3}, {"atoms": "Si2–O1", "group": "OH", "length_ang": 1.69, "bond_order": 0.7, "charge": -0.92, "hydrogen_bonds_accepted": 0, "angle_from_the_leaving_atom": 124}, {"atoms": "Si2–Ge3", "group": "GeH₃", "length_ang": 2.588, "bond_order": 0.65, "charge": -0.05, "angle_from_the_leaving_atom": 88}, {"atoms": "Si2–Ge4", "group": "GeH₃", "length_ang": 2.408, "bond_order": 0.88, "charge": 0.12, "angle_from_the_leaving_atom": 117}, {"atoms": "Si2–O6", "group": "O(O)", "length_ang": 1.832, "bond_order": 0.47, "charge": -0.55, "hydrogen_bonds_accepted": 1, "angle_from_the_leaving_atom": 87}]}, {"point": "saddle 2", "what": "Between the two ends of its descents, Si5–O6 forms, Si2–Si5 breaks, O6–O7 breaks, H11 moves from O1 to O10 and H27 moves from O10 to O7.", "unstable_mode_per_cm": "459i", "that_mode_mostly_changes": ["O6–O7", "Si5–O6"], "free_energy_at_25_C_kJ_per_mol": {"ωB97M-V": 42.1, "PBE0-D3(BJ)": 36.3, "r²SCAN-D4": 4.2, "LC-ωPBE-D3(BJ)": 71.9, "ωB97M-V in C-PCM": 31.8}, "energy_without_thermal_terms_by_ωB97M-V_kJ_per_mol": -32.8, "centre": "Si2", "centre's_charge": 0.88, "centre's_neighbours": [{"atoms": "Si2–Si5", "group": "SiH₃, which leaves", "length_ang": 2.428, "bond_order": 0.73, "charge": 0.33}, {"atoms": "Si2–O1", "group": "OH", "length_ang": 1.693, "bond_order": 0.69, "charge": -0.89, "hydrogen_bonds_accepted": 1, "angle_from_the_leaving_atom": 128}, {"atoms": "Si2–Ge3", "group": "GeH₃", "length_ang": 2.518, "bond_order": 0.72, "charge": 0.03, "angle_from_the_leaving_atom": 88}, {"atoms": "Si2–Ge4", "group": "GeH₃", "length_ang": 2.405, "bond_order": 0.9, "charge": 0.14, "angle_from_the_leaving_atom": 118}, {"atoms": "Si2–O6", "group": "O(O)", "length_ang": 1.781, "bond_order": 0.54, "charge": -0.57, "hydrogen_bonds_accepted": 1, "angle_from_the_leaving_atom": 73}], "other_changing_bonds": [{"atoms": "Si5–O6", "length_ang": 2.543, "bond_order": 0.15}, {"atoms": "O6–O7", "length_ang": 1.64, "bond_order": 0.79}]}, {"point": "the products' complex", "molecules": "Ge₂Si₂H₉O₂⁻ + 4 H₂O", "free_energy_at_25_C_kJ_per_mol": {"ωB97M-V": -521.7, "PBE0-D3(BJ)": -497.5, "r²SCAN-D4": -512.1, "LC-ωPBE-D3(BJ)": -508.2, "ωB97M-V in C-PCM": -527.3}, "energy_without_thermal_terms_by_ωB97M-V_kJ_per_mol": -595.3, "centre": "Si2", "centre's_charge": 1.15, "centre's_neighbours": [{"atoms": "Si2–Si5", "group": "SiH₃(O), which leaves", "length_ang": 3.127, "bond_order": 0, "charge": 1.02}, {"atoms": "Si2–O1", "group": "O", "length_ang": 1.603, "bond_order": 0.93, "charge": -1.02, "hydrogen_bonds_accepted": 3}, {"atoms": "Si2–Ge3", "group": "GeH₃", "length_ang": 2.4, "bond_order": 0.89, "charge": 0.14}, {"atoms": "Si2–Ge4", "group": "GeH₃", "length_ang": 2.407, "bond_order": 0.88, "charge": 0.12}, {"atoms": "Si2–O6", "group": "O(Si)", "length_ang": 1.669, "bond_order": 0.68, "charge": -1.01, "hydrogen_bonds_accepted": 0}]}], "barrier": {"at_25_C_kJ_per_mol": {"ωB97M-V": 44.8, "PBE0-D3(BJ)": 46.5, "r²SCAN-D4": 41.2, "LC-ωPBE-D3(BJ)": 72.6, "ωB97M-V in C-PCM": 39.8}, "range_over_the_methods_kJ_per_mol": 32.8, "that_range_as_percent_of_ωB97M-V's_barrier": 73, "by_ωB97M-V_it_runs": "from the reactants' complex to saddle 2", "its_parts_by_ωB97M-V_kJ_per_mol": {"energy_in_a_vacuum": 7.7, "the_continuum": 33.6, "zero_point_energy": -3.0, "thermal_enthalpy": -2.2, "minus_T_times_entropy": 8.7}, "the_same_rise_by_the_structures'_B3LYP-D4_kJ_per_mol": 50.2}, "rates": [{"celsius": 25, "barrier_by_ωB97M-V_kJ_per_mol": 44.8, "log10_of_the_rate_per_second_with_1_mol_per_L_of_etchant": {"ωB97M-V": 4.9, "PBE0-D3(BJ)": 4.6, "r²SCAN-D4": 5.6, "LC-ωPBE-D3(BJ)": 0.1, "ωB97M-V in C-PCM": 5.8}, "log10_of_the_dilute_rate_constant_from_the_separate_reactants_by_ωB97M-V_L_per_mol_s": 5.4}, {"celsius": 80, "barrier_by_ωB97M-V_kJ_per_mol": 53.9, "log10_of_the_rate_per_second_with_1_mol_per_L_of_etchant": {"ωB97M-V": 4.9, "PBE0-D3(BJ)": 5.3, "r²SCAN-D4": 6.5, "LC-ωPBE-D3(BJ)": 0.5, "ωB97M-V in C-PCM": 6.4}}], "net_reaction": {"about": "That bond's reaction with the neutral reagent, between separate molecules in the continuum with no explicit water, each at 1 mol/L but for water, which is pure. The path's own products may differ from these, as by taking up water. Against eight measured equilibria, ωB97M-V's net reactions are 28 kJ/mol (109%) too favourable for the four in which HF replaces a borate's OH, and 6 (47%) off on average for the rest.", "smiles": "OO + O[Si]([SiH3])([GeH3])[GeH3] >> O + O[Si]([GeH3])([GeH3])O[SiH3]", "free_energy_at_25_C_kJ_per_mol": {"ωB97M-V": -519.1, "PBE0-D3(BJ)": -490.8, "r²SCAN-D4": -505.4, "LC-ωPBE-D3(BJ)": -507.6, "CCSD(T)": -526.8, "ωB97M-V in C-PCM": -521.3}, "energy_without_thermal_terms_by_ωB97M-V_kJ_per_mol": -535.0}, "other_saddles_or_held_points": {"about": "These are the structures' own B3LYP-D4 energies, with no thermal terms, above the reactants' complex. None is on the paths above.", "list": [{"between": ["the reactants' complex", "an intermediate with the bond whole"], "is_a_saddle": true, "energy_kJ_per_mol": 38.2, "changing_bonds_ang": ["Si–O 3.10"]}, {"between": ["the products' complex", "an intermediate with the bond whole"], "is_a_saddle": true, "energy_kJ_per_mol": 59.8, "changing_bonds_ang": ["Si–Si 2.45", "Si–O 2.65", "O–O 1.68"]}]}, "starts_in_the_search": 8807, "series": ["Si(OH)–SiH₃, with SiH₃ or GeH₃ on the centre, in which what changes is the number of GeH₃ groups on the centre", "Si(GeH₃)₂(OH)–SiH₃ with each etchant"], "structures_ang": {"the separate cluster": ["O -1.210 1.393 1.135", "Si -0.273 0.333 0.229", "Si 0.037 1.386 -1.844", "Ge -1.386 -1.772 -0.071", "Ge 1.848 -0.059 1.283", "H -1.451 1.127 2.036", "H 0.862 0.504 -2.712", "H 0.740 2.688 -1.684", "H -1.265 1.635 -2.519", "H -1.662 -2.449 1.289", "H -2.736 -1.600 -0.801", "H -0.504 -2.723 -0.908", "H 2.630 1.258 1.482", "H 1.662 -0.716 2.669", "H 2.707 -1.005 0.417"], "the reactants' complex": ["O 0.310 0.220 -0.999", "Si 0.060 -0.994 0.047", "Ge -1.104 -0.269 2.028", "Ge 2.104 -2.016 0.797", "Si -1.249 -2.719 -0.890", "O 2.233 1.894 -0.609", "O 2.242 1.994 0.833", "O -0.056 3.378 1.238", "O -0.088 -0.272 -3.583", "O -1.357 2.263 -0.872", "H 1.431 2.542 1.021", "H -1.422 -1.459 2.966", "H -2.456 0.411 1.697", "H -0.290 0.750 2.862", "H 2.978 -1.063 1.647", "H 2.980 -2.488 -0.389", "H 1.822 -3.263 1.670", "H -2.535 -2.196 -1.434", "H -1.582 -3.744 0.140", "H -0.550 -3.420 -2.004", "H 1.502 1.203 -0.779", "H -0.600 3.005 0.494", "H -0.435 2.982 2.039", "H 0.061 -0.083 -2.612", "H -1.010 -0.024 -3.740", "H -0.764 1.454 -0.947", "H -2.226 1.916 -0.621"], "saddle 1": ["O 1.907 -0.089 -0.207", "Si 0.411 -0.582 -0.809", "Ge -1.333 0.997 -1.284", "Ge 1.166 -1.061 -3.073", "Si -0.424 -2.628 -0.028", "O -0.199 -0.044 1.403", "O 0.924 -0.284 2.309", "O -2.398 -0.610 2.778", "O 2.107 2.774 -0.049", "O -0.095 2.607 1.688", "H 1.908 -0.095 0.776", "H -0.764 2.386 -1.655", "H -2.121 0.497 -2.521", "H -2.364 1.207 -0.152", "H 0.036 -1.662 -3.954", "H 1.681 0.178 -3.858", "H 2.326 -2.093 -3.134", "H -1.894 -2.549 0.189", "H -0.183 -3.771 -0.956", "H 0.213 -2.988 1.271", "H -1.571 -0.387 2.259", "H -2.581 0.184 3.301", "H 0.833 -1.227 2.536", "H 1.334 2.821 0.559", "H 2.165 1.817 -0.245", "H -0.198 1.616 1.570", "H -0.890 2.986 1.286"], "intermediate 1": ["O 0.777 -0.639 1.262", "Si 0.953 -0.225 -0.367", "Ge 2.537 -2.267 -0.496", "Ge 2.756 1.239 -1.003", "Si -0.308 -1.185 -2.118", "O -0.298 1.113 -0.320", "O 0.013 2.213 0.598", "O -3.603 0.340 2.006", "O -2.988 1.225 -0.481", "O -1.056 0.898 2.720", "H 0.125 -0.127 1.787", "H 3.793 -2.155 0.441", "H 3.203 -2.656 -1.863", "H 1.929 -3.640 -0.035", "H 2.373 2.685 -1.423", "H 3.808 1.393 0.128", "H 3.540 0.641 -2.202", "H 0.608 -1.392 -3.277", "H -0.786 -2.538 -1.709", "H -1.504 -0.461 -2.644", "H -0.395 1.893 1.442", "H -3.763 -0.615 1.983", "H -3.463 0.603 1.058", "H -3.272 0.690 -1.237", "H -1.997 1.149 -0.470", "H -0.969 1.140 3.654", "H -2.013 0.677 2.566"], "saddle 2": ["O -0.978 -0.595 0.746", "Si 0.220 -0.506 -0.446", "Ge -1.553 -1.069 -2.143", "Ge 1.504 -2.519 -0.738", "Si 0.803 1.411 -1.816", "O 1.431 0.443 0.450", "O 1.989 -0.068 1.905", "O -2.449 1.751 0.783", "O 0.118 2.741 1.548", "O -0.207 -0.409 3.387", "H -0.713 -0.524 1.696", "H -2.769 -0.091 -2.139", "H -1.121 -1.128 -3.639", "H -2.198 -2.467 -1.883", "H 2.764 -2.612 0.167", "H 2.009 -2.646 -2.196", "H 0.674 -3.797 -0.460", "H 1.859 2.407 -1.486", "H -0.456 2.182 -2.041", "H 1.182 0.812 -3.130", "H 2.518 -0.833 1.616", "H -2.663 1.987 -0.133", "H -2.035 0.858 0.718", "H 0.638 1.980 1.215", "H -0.804 2.511 1.306", "H -0.453 0.464 3.730", "H 0.689 -0.282 2.982"], "the products' complex": ["O -0.255 -0.304 -0.847", "Si 0.056 1.032 -0.016", "Ge 1.170 2.678 -1.361", "Ge -1.962 1.923 0.946", "Si 1.350 -0.302 2.499", "O 1.092 0.751 1.262", "O -0.530 -0.058 -3.502", "O -0.060 -3.706 0.784", "O -2.123 -1.880 0.192", "O 1.575 -2.226 -0.967", "H -0.435 -0.142 -2.512", "H 0.340 3.045 -2.614", "H 2.542 2.170 -1.869", "H 1.435 3.999 -0.599", "H -2.664 0.889 1.863", "H -2.996 2.326 -0.134", "H -1.714 3.184 1.811", "H 1.925 0.450 3.639", "H 2.304 -1.358 2.082", "H 0.075 -0.935 2.919", "H -0.258 0.852 -3.690", "H -0.850 -3.131 0.676", "H 0.607 -3.268 0.209", "H -2.491 -1.386 0.940", "H -1.446 -1.258 -0.213", "H 2.385 -1.884 -0.561", "H 0.927 -1.460 -0.937"]}, "run_times": ["search by a learned potential (OrbMol-v2) plus a model of solvation (27 atoms): 940 s on 32 vCPUs (AMD EPYC).", "convergence of saddles, with the descents to their ends, by B3LYP-D4 in C-PCM water, in PySCF, 5 runs (27 atoms): 463 to 1,261 s each on 8 vCPUs (AMD EPYC, Intel Xeon).", "relaxation of the lowest candidates by B3LYP-D4 in C-PCM water, in PySCF, 5 runs (15 to 27 atoms): 201 to 686 s each on 8 vCPUs (AMD EPYC, Intel Xeon).", "vibrations by B3LYP-D4 in C-PCM water, in PySCF, 5 runs (27 atoms): 680 to 1,278 s each on 32 vCPUs (AMD EPYC, Intel Xeon).", "def2-TZVPD single points in PySCF, in four functionals in SMD water, and in ωB97M-V also in C-PCM and a vacuum, 13 runs (3 to 27 atoms): 18 to 2,030 s each on 4 vCPUs (AMD EPYC, Intel Xeon).", "search by a learned potential (OrbMol-v2) plus a model of solvation, 3 runs (12 to 16 atoms): 99 to 329 s each on 16 vCPUs (AMD EPYC).", "vibrations by B3LYP-D4 in C-PCM water, in PySCF, 2 runs (15 to 16 atoms): 179 to 213 s each on 16 vCPUs (AMD EPYC).", "relaxation of the lowest candidates by B3LYP-D4 in C-PCM water, in PySCF, 3 runs (3 to 12 atoms): 17 to 139 s each on 4 vCPUs (AMD EPYC).", "vibrations by B3LYP-D4 in C-PCM water, in PySCF, 3 runs (3 to 12 atoms): 7 to 170 s each on 4 vCPUs (AMD EPYC).", "search by a learned potential (OrbMol-v2) plus a model of solvation, 2 runs (3 to 4 atoms): 10 to 60 s each on 4 vCPUs (AMD EPYC)."]}